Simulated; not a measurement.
{"formula": "Ba2Ag3GaSn4", "space_group": "P-4m2", "property": "electron–phonon coupling and superconductivity", "method": {"name": "An attempt at harmonic phonons and their coupling to the electrons by linear response in PBEsol, with spin–orbit coupling", "program": "dft", "known_error": "In our tests on 11 heavy superconductors it gave 0.4 to 3.4 times the measured transition temperatures, and typically 0.8 times."}, "notes": ["The second relaxation has no spin–orbit coupling.", "It's in PBEsol since we don't run r²SCAN's linear response with spin–orbit coupling."], "structure": {"cell": {"a": 4.75, "c": 11.842}, "sites": [["Ba", "2g", 0, 0.5, 0.2435], ["Ag", "1a", 0, 0, 0], ["Ag", "2g", 0, 0.5, 0.6363], ["Ga", "1b", 0.5, 0.5, 0], ["Sn", "1c", 0.5, 0.5, 0.5], ["Sn", "1d", 0, 0, 0.5], ["Sn", "2g", 0, 0.5, 0.8704]], "relaxed_in": "r²SCAN", "starting_structure": "a calculated one from the Alexandria database"}, "values": {"electron_phonon_coupling_lambda": null, "superconducting_temperature_K": null}, "ground_state": {"method": "r²SCAN", "program": "dft", "energy_above_hull_meV_per_atom": 8, "magnetic_order": "none"}, "notes_on_the_results": {"notes": ["No value is given. In PBEsol it has an imaginary harmonic phonon, of 3.0i meV at Γ. The crystal may distort, or be held by its atoms' own motion, or the functional may be wrong. A mode this small can also come from too few k-points. Over the two modes of that frequency, Sn has 48% of the atoms' mean square displacement, Ag 26% and Ga 22%. That displacement is 100% in the plane of a and b. Of the mean square motion between Sn and its nearest neighbours (Ag and Ga), nearly all is across the bonds. For the linear response, the crystal was first relaxed again in PBEsol, where its volume is 3.6% smaller."]}, "run_times": {"this_property": ["PBEsol single point, 2 runs (10 atoms): 5 s (32 k-points) and 24 s (384 k-points) on 4 vCPUs (Intel Xeon).", "PBEsol relaxation (10 atoms, 144 k-points, 5 steps): 17 s on 4 vCPUs (Intel Xeon).", "PBEsol+SOC DFPT electron–phonon coupling with its ground state, Boltzmann resistivity and Eliashberg equations, stopped early after an imaginary phonon (10 atoms, 243 k-points, 9-point q-mesh): 42 min on 60 vCPUs (Intel Xeon).", "Together these used 42 vCPU-hours."]}}